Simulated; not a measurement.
{"material": "Lu₃Si₅ on InGaP₂(001)", "family": "semiconductors under one contact", "design": {"semiconductor": "InGaP2", "face": "(001)", "contact": "Lu3Si5"}, "name": "Lu₃Si₅ on InGaP₂(001)", "semiconductor": "InGaP2", "semiconductor_face": "(001)", "contact": "Lu3Si5", "contact_structure": "AlB₂ type with ordered vacancies", "contact_space_group": "P-62m", "spin": "none, so any magnetic order is left out", "terminating_element": null, "segregated_element": null, "method": "Periodic cells of alternating semiconductor and contact, each with two interfaces and its own orientation of the contact, which takes the strain. The learned potential PET-MAD chose each cell's endings and arrangement. Our DFT code then relaxed all but the semiconductor's middle in r²SCAN (PAW, 480 eV). A barrier joins r²SCAN's Fermi level to the bulk's HSE06 band edges through the electrostatic potential in that middle, with spin–orbit coupling in the valence edge. It and the interface energy are means of the cell's two interfaces. The interface energy is against the bulk semiconductor and the strained contact, whose strain energy is the learned potential's, at the chemical potentials given, which are in the middle of any range that is left free, and against the pure element for any added atoms. That with no reservoir has each cell at the potentials that favour it least, of those that the two crystals allow with the difference between the two mixed elements held as given. A relaxation has settled once its forces are under 0.12 eV/Å and the next step promises under 0.03 eV, or once they are under 0.35 eV/Å and two steps have gained under 0.03 eV.", "check_against_measurements": {"summary": "The calculated electron barriers were compared with 84 published values, for cleanly laid metals and a few silicides on 16 semiconductors, and their difference between two semiconductors under one contact was 0.42 eV off (root mean square), or 0.38 eV without two partly finished cases. Diamond, SiC, GaN and ZnO were then set aside, as their barriers had been 0.6 to 1.2 eV off in separate checks of changing the contact, and on the other eleven it was 0.30 eV off, against 0.58 eV for predicting none, with barriers that were 0.16 eV too low on average, and nearly 0.4 eV on ZnS, ZnTe and CdTe. The difference between two contacts on one III–V crystal was worse than predicting none, and so was that between two nitrides or other such compounds on Si or Ge. On Ge, counting a later comparison, six of the seven contacts that were calculated under 0.35 eV measure 0.49 to 0.60. The ordered alloys, InAs, GaSb, AlSb, AlP, BP, BAs, BeTe, CdSe, the polar faces of CdS, compound contacts on any of these but Si and Ge, hole barriers, interface energies and the effect of changing the face are unchecked.", "properties": {"electron barrier": {"bar": "missed, with an error in a change of 0.42 eV, against a bar of 0.40 and 1.50 for predicting no change, once two partly finished cases are counted", "least_change_taken_as_resolved": "0.45 eV"}}, "failed": {"a barrier's change between two contacts on one III–V crystal": "an error in a change of 0.22 eV, against a bar of 0.40 and 0.17 for predicting no change", "a barrier's change between two nitrides or other such compounds on Si or Ge": "an error in a change of 0.36 eV, against a bar of 0.40 and 0.26 for predicting no change"}}, "known_limit": "Where our DFT code holds a lanthanide's 4f shell in the core, it uses pslibrary's PAW files with an added f projector. That projector was set by agreement with VASP, so a repeat in VASP isn't wholly independent.", "notes": ["the 4f electrons of Lu are held in the core, as for a trivalent atom", "every interface is clean and at 0 K; the search lets the outer 3 to 4 Å of each crystal mix, which for a reactive metal can take up most or all of the contact, as that may be only 11 Å thick", "the search is short and can miss the lowest arrangement, and the barriers have no image lowering or band bending", "the k-mesh is shifted to leave out the zone's centre, so states at a band's very edge aren't sampled; a negative barrier means that the Fermi level lies in the band, and its size is rough", "VASP supplied the band edges' small steps from the k-mesh to the true extrema, and the spin–orbit shift", "the two mixed elements' chemical potentials differ as the energies of formation of InP and GaP do, or as nearly as the contact allows", "InGaP₂ is an ordered crystal, which stands for the alloy with equal parts"], "caution": "Some of these results are doubtful; see the notes after them.", "electron_barrier_eV": 0.55, "hole_barrier_eV": 1.18, "hse06_band_gap_eV": 1.73, "interface_energy_J_per_m2": 0.01, "interface_energy_with_no_reservoir_J_per_m2": 0.71, "values_are": "means over the cells", "cells_without_a_result": 0, "barrier_standard_error_eV": 0.43, "barrier_standard_error_is": "from the difference between a cell's two interfaces", "chemical_potentials_against_the_elements_eV": {"In": -0.35, "Ga": -0.64, "P": -0.35, "Lu": -0.87, "Si": -0.52}, "cells": [{"contact_face": "(10-10)", "contact_strains_percent": [-1.4, -6.9], "area_angstrom2": 96.1, "formula": "Ga24In24Lu39P54Si53", "electron_barrier_eV": 0.55, "hole_barrier_eV": 1.18, "interface_energy_J_per_m2": 0.01, "rough_electron_barriers_at_the_semiconductors_upper_and_lower_faces_from_the_field_in_its_middle_eV": [0.12, 0.98], "k_mesh": [4, 2, 1], "largest_force_eV_per_angstrom": 0.108, "relaxation_settled": true, "thickest_mixed_layer_angstrom": 2.4, "contact_atoms": 92, "contact_atoms_over_3.6_angstrom_from_the_semiconductors": 60, "structure_from_the_learned_potential": {"lattice_angstrom": [[8.004, 0.0, 0.0], [0.0, 12.006, 0.0], [-3.969, -4.253, 41.791]], "species": ["Si", "Si", "Si", "Si", "Lu", "Lu", "Si", "Lu", "Lu", "Si", "Si", "Si", "Si", "Lu", "Lu", "Lu", "Lu", "P", "P", "P", "P", "P", "P", "In", "Si", "Lu", "Lu", "In", "In", "In", "In", "In", "P", "P", "P", "P", "P", "P", "Ga", "Ga", "Ga", "Ga", "Ga", "Ga", "P", "P", "P", "P", "P", "P", "In", "In", "In", "In", "In", "In", "P", "P", "P", "P", "P", "P", "Ga", "Ga", "Ga", "Ga", "Ga", "Ga", "P", "P", "P", "P", "P", "P", "In", "In", "In", "In", "In", "In", "P", "P", "P", "P", "P", "P", "Ga", "Ga", "Ga", "Ga", "Ga", "Ga", "P", "P", "P", "P", "P", "P", "In", "In", "In", "In", "In", "In", "P", "P", "P", "P", "P", "P", "Ga", "Ga", "Ga", "Ga", "Ga", "Ga", "Lu", "P", "P", "P", "P", "P", "Si", "Si", "Si", "P", "Lu", "Lu", "Lu", "Lu", "Si", "Si", "Si", "Lu", "Si", "Si", "Si", "Si", "Si", "Lu", "Lu", "Lu", "Lu", "Lu", "Lu", "Lu", "Si", "Si", "Si", "Si", "Si", "Si", "Si", "Si", "Lu", "Lu", "Lu", "Lu", "Si", "Si", "Si", "Si", "Si", "Si", "Si", "Si", "Si", "Si", "Si", "Si", "Lu", "Lu", "Lu", "Lu", "Lu", "Lu", "Lu", "Lu", "Si", "Si", "Si", "Si", "Si", "Si", "Si", "Si", "Lu", "Lu", "Lu", "Lu", "Si", "Si", "Si", "Si"], "cartesian_positions_angstrom": [[6.003, 4.154, -15.57], [6.002, 10.132, -15.241], [2.0, 4.172, -15.322], [2.001, 10.13, -15.306], [-0.026, 11.982, -15.456], [4.03, 11.982, -15.45], [6.004, 1.896, -15.086], [4.067, 5.986, -15.186], [7.94, 5.985, -15.186], [2.001, 1.88, -15.188], [6.004, 7.892, -15.019], [2.002, 7.85, -15.078], [2.001, 5.796, -13.361], [8.034, 9.249, -13.267], [3.975, 9.249, -13.269], [0.072, 2.842, -13.323], [3.932, 2.844, -13.323], [6.004, 4.744, -13.14], [4.178, 0.058, -12.771], [7.834, 0.057, -12.776], [2.002, 8.019, -11.672], [6.003, 8.08, -11.643], [2.002, 3.975, -11.598], [2.002, 12.019, -11.408], [6.008, 0.252, -11.429], [0.05, 6.086, -11.369], [3.952, 6.086, -11.371], [6.01, 2.44, -9.918], [6.004, 10.06, -9.921], [2.002, 9.791, -9.752], [2.005, 2.173, -9.689], [5.999, 5.368, -9.165], [0.289, 6.011, -8.464], [3.706, 6.012, -8.461], [7.962, 9.962, -8.298], [4.045, 9.962, -8.298], [4.068, 2.056, -8.275], [7.944, 2.05, -8.275], [0.0, -0.006, -7.031], [0.057, 4.057, -7.011], [-0.002, 7.937, -7.047], [4.008, 12.002, -7.032], [3.951, 4.059, -7.008], [4.011, 7.938, -7.045], [6.006, -0.004, -5.714], [6.007, 4.034, -5.731], [6.007, 7.975, -5.724], [2.005, 12.007, -5.723], [2.003, 4.007, -5.672], [2.004, 8.0, -5.721], [6.003, 10.005, -4.164], [6.003, 2.001, -4.164], [6.003, 6.003, -4.164], [2.001, 10.005, -4.164], [2.001, 2.001, -4.164], [2.001, 6.003, -4.164], [8.004, 10.005, -2.616], [0.0, 2.001, -2.616], [0.0, 6.003, -2.616], [4.002, 10.005, -2.616], [4.002, 2.001, -2.616], [4.002, 6.003, -2.616], [0.0, 0.0, -1.308], [0.0, 4.002, -1.308], [0.0, 8.004, -1.308], [4.002, 12.006, -1.308], [4.002, 4.002, -1.308], [4.002, 8.004, -1.308], [6.003, 0.0, 0.0], [6.003, 4.002, 0.0], [6.003, 8.004, 0.0], [2.001, 12.006, 0.0], [2.001, 4.002, 0.0], [2.001, 8.004, 0.0], [6.003, 10.005, 1.549], [6.003, 2.001, 1.549], [6.003, 6.003, 1.549], [2.001, 10.005, 1.549], [2.001, 2.001, 1.549], [2.001, 6.003, 1.549], [8.004, 10.005, 3.098], [0.0, 2.001, 3.098], [0.0, 6.003, 3.098], [4.002, 10.005, 3.098], [4.002, 2.001, 3.098], [4.002, 6.003, 3.098], [0.0, 0.0, 4.406], [0.0, 4.002, 4.406], [0.0, 8.004, 4.406], [4.002, 12.006, 4.406], [4.002, 4.002, 4.406], [4.002, 8.004, 4.406], [6.012, 0.022, 5.686], [6.001, 4.008, 5.738], [6.005, 8.042, 5.735], [1.997, 11.956, 5.724], [2.0, 3.973, 5.731], [1.999, 7.981, 5.734], [2.007, 1.951, 7.235], [6.008, 1.987, 7.242], [5.972, 6.035, 7.24], [1.982, 5.973, 7.253], [6.026, 10.079, 7.257], [1.988, 9.962, 7.3], [0.011, 1.942, 8.785], [4.005, 1.959, 8.785], [4.027, 10.006, 8.796], [7.989, 9.931, 8.88], [7.957, 6.03, 8.905], [3.994, 6.06, 8.924], [7.934, 3.901, 10.062], [4.09, 3.92, 10.059], [3.989, 11.988, 10.087], [0.015, 11.972, 10.093], [4.678, 8.215, 10.263], [7.163, 8.129, 10.292], [1.947, 6.534, 10.77], [2.034, 3.886, 11.462], [6.018, 11.891, 11.496], [6.021, 3.635, 11.5], [1.998, 0.083, 11.521], [3.26, 8.338, 12.153], [0.127, 7.711, 12.512], [6.036, 1.754, 12.918], [2.014, 1.951, 12.973], [6.043, 6.825, 13.158], [3.989, 10.804, 13.149], [0.043, 10.699, 13.186], [7.978, 4.737, 13.236], [4.13, 4.672, 13.262], [2.023, 6.023, 14.755], [2.021, 11.956, 14.821], [6.043, 12.003, 14.829], [4.096, 7.816, 14.972], [6.077, 5.81, 15.094], [6.048, 3.557, 15.018], [6.013, 9.741, 15.031], [2.03, 9.658, 15.055], [2.033, 3.734, 15.075], [0.069, 1.825, 15.218], [3.999, 1.828, 15.217], [7.981, 7.86, 15.298], [4.021, 10.844, 16.877], [4.036, 4.853, 16.911], [0.035, 10.858, 16.892], [0.05, 4.854, 16.933], [6.03, 0.789, 17.046], [6.01, 6.84, 17.132], [2.033, 0.788, 17.041], [2.068, 6.802, 16.999], [6.042, 3.057, 17.42], [6.029, 9.102, 17.432], [2.042, 3.063, 17.432], [2.029, 9.072, 17.445], [4.016, 1.683, 18.938], [4.011, 7.688, 18.927], [0.052, 1.684, 18.936], [0.054, 7.674, 18.934], [6.034, 11.327, 18.915], [6.036, 5.3, 18.938], [2.037, 11.316, 18.929], [2.046, 5.342, 18.932], [6.038, 3.053, 20.375], [6.037, 9.067, 20.332], [2.035, 3.039, 20.525], [2.033, 9.031, 20.38], [6.036, 0.795, 20.833], [6.034, 6.8, 20.832], [2.033, 0.76, 20.885], [2.036, 6.733, 20.932], [4.064, 4.854, 20.92], [4.047, 10.868, 20.922], [0.007, 4.855, 20.921], [0.02, 10.868, 20.919], [3.989, 1.906, 22.616], [3.988, 7.843, 22.621], [0.08, 1.906, 22.616], [0.08, 7.844, 22.617], [6.036, 3.764, 22.74], [6.035, 9.788, 22.66], [2.036, 4.104, 22.8], [2.033, 9.888, 22.628], [6.039, 6.044, 23.137], [6.04, 0.077, 23.109], [2.037, 6.437, 24.209], [2.035, 0.118, 23.32], [4.087, 4.622, 24.748], [4.095, 10.731, 24.672], [-0.017, 4.623, 24.746], [-0.026, 10.73, 24.672], [6.039, 2.259, 24.637], [6.04, 8.351, 24.536], [2.035, 2.507, 24.616], [2.035, 8.722, 24.59]]}, "structure_relaxed_in_r2scan": {"lattice_angstrom": [[8.004, 0.0, 0.0], [0.0, 12.006, 0.0], [-3.968, -4.245, 41.838]], "species": ["Si", "Si", "Si", "Si", "Lu", "Lu", "Si", "Lu", "Lu", "Si", "Si", "Si", "Si", "Lu", "Lu", "Lu", "Lu", "P", "P", "P", "P", "P", "P", "In", "Si", "Lu", "Lu", "In", "In", "In", "In", "In", "P", "P", "P", "P", "P", "P", "Ga", "Ga", "Ga", "Ga", "Ga", "Ga", "P", "P", "P", "P", "P", "P", "In", "In", "In", "In", "In", "In", "P", "P", "P", "P", "P", "P", "Ga", "Ga", "Ga", "Ga", "Ga", "Ga", "P", "P", "P", "P", "P", "P", "In", "In", "In", "In", "In", "In", "P", "P", "P", "P", "P", "P", "Ga", "Ga", "Ga", "Ga", "Ga", "Ga", "P", "P", "P", "P", "P", "P", "In", "In", "In", "In", "In", "In", "P", "P", "P", "P", "P", "P", "Ga", "Ga", "Ga", "Ga", "Ga", "Ga", "Lu", "P", "P", "P", "P", "P", "Si", "Si", "Si", "P", "Lu", "Lu", "Lu", "Lu", "Si", "Si", "Si", "Lu", "Si", "Si", "Si", "Si", "Si", "Lu", "Lu", "Lu", "Lu", "Lu", "Lu", "Lu", "Si", "Si", "Si", "Si", "Si", "Si", "Si", "Si", "Lu", "Lu", "Lu", "Lu", "Si", "Si", "Si", "Si", "Si", "Si", "Si", "Si", "Si", "Si", "Si", "Si", "Lu", "Lu", "Lu", "Lu", "Lu", "Lu", "Lu", "Lu", "Si", "Si", "Si", "Si", "Si", "Si", "Si", "Si", "Lu", "Lu", "Lu", "Lu", "Si", "Si", "Si", "Si"], "cartesian_positions_angstrom": [[6.004, 4.128, -15.572], [6.005, 10.138, -15.285], [2.003, 4.218, -15.388], [2.003, 10.124, -15.306], [-0.028, 11.993, -15.474], [4.032, 11.992, -15.472], [6.002, 1.884, -15.099], [4.105, 5.985, -15.162], [7.904, 5.985, -15.164], [2.002, 1.892, -15.201], [6.004, 7.898, -15.075], [2.002, 7.82, -15.098], [2.001, 5.822, -13.389], [8.045, 9.283, -13.271], [3.963, 9.284, -13.269], [0.072, 2.858, -13.362], [3.931, 2.858, -13.36], [6.003, 4.757, -13.111], [4.153, 0.074, -12.771], [7.854, 0.073, -12.773], [2.001, 8.005, -11.687], [6.003, 8.082, -11.672], [2.001, 4.001, -11.609], [2.001, 12.003, -11.388], [6.005, 0.248, -11.453], [0.062, 6.102, -11.346], [3.94, 6.102, -11.346], [6.004, 2.432, -9.93], [6.003, 10.05, -9.942], [2.002, 9.77, -9.758], [2.002, 2.178, -9.708], [6.004, 5.262, -9.159], [0.283, 6.007, -8.46], [3.72, 6.007, -8.46], [7.959, 9.957, -8.304], [4.048, 9.956, -8.304], [4.058, 2.043, -8.275], [7.95, 2.041, -8.275], [-0.001, -0.01, -7.035], [0.053, 4.048, -7.017], [-0.011, 7.933, -7.048], [4.005, 11.996, -7.036], [3.951, 4.049, -7.016], [4.015, 7.932, -7.048], [6.004, -0.004, -5.712], [6.004, 4.031, -5.72], [6.004, 7.978, -5.713], [2.002, 12.005, -5.718], [2.002, 4.008, -5.672], [2.002, 8.001, -5.718], [6.003, 10.005, -4.164], [6.003, 2.001, -4.164], [6.003, 6.003, -4.164], [2.001, 10.005, -4.164], [2.001, 2.001, -4.164], [2.001, 6.003, -4.164], [8.004, 10.005, -2.616], [0.0, 2.001, -2.616], [0.0, 6.003, -2.616], [4.002, 10.005, -2.616], [4.002, 2.001, -2.616], [4.002, 6.003, -2.616], [0.0, 0.0, -1.308], [0.0, 4.002, -1.308], [0.0, 8.004, -1.308], [4.002, 12.006, -1.308], [4.002, 4.002, -1.308], [4.002, 8.004, -1.308], [6.003, 0.0, 0.0], [6.003, 4.002, 0.0], [6.003, 8.004, 0.0], [2.001, 12.006, 0.0], [2.001, 4.002, 0.0], [2.001, 8.004, 0.0], [6.003, 10.005, 1.549], [6.003, 2.001, 1.549], [6.003, 6.003, 1.549], [2.001, 10.005, 1.549], [2.001, 2.001, 1.549], [2.001, 6.003, 1.549], [8.004, 10.005, 3.098], [0.0, 2.001, 3.098], [0.0, 6.003, 3.098], [4.002, 10.005, 3.098], [4.002, 2.001, 3.098], [4.002, 6.003, 3.098], [0.0, 0.0, 4.406], [0.0, 4.002, 4.406], [0.0, 8.004, 4.406], [4.002, 12.006, 4.406], [4.002, 4.002, 4.406], [4.002, 8.004, 4.406], [6.009, 0.03, 5.689], [6.001, 4.0, 5.726], [6.004, 8.042, 5.731], [1.996, 11.956, 5.723], [2.0, 3.976, 5.731], [1.998, 7.996, 5.725], [2.012, 1.95, 7.25], [6.012, 1.995, 7.266], [5.974, 6.019, 7.236], [1.983, 5.987, 7.256], [6.02, 10.079, 7.26], [1.988, 9.963, 7.315], [0.019, 1.945, 8.798], [4.006, 1.964, 8.8], [4.027, 10.011, 8.799], [7.98, 9.95, 8.87], [7.955, 6.024, 8.884], [4.003, 6.044, 8.902], [7.958, 3.91, 10.09], [4.077, 3.928, 10.091], [4.005, 11.977, 10.11], [0.005, 11.965, 10.123], [4.67, 8.18, 10.245], [7.164, 8.1, 10.237], [1.956, 6.524, 10.752], [2.038, 3.888, 11.48], [6.02, 11.903, 11.525], [6.028, 3.611, 11.482], [2.004, 0.064, 11.511], [3.251, 8.335, 12.136], [0.083, 7.724, 12.464], [6.021, 1.774, 12.955], [2.019, 1.869, 13.02], [6.022, 6.83, 13.147], [3.976, 10.772, 13.136], [0.06, 10.661, 13.185], [7.96, 4.736, 13.253], [4.156, 4.661, 13.278], [2.038, 5.99, 14.833], [2.021, 11.932, 14.845], [6.042, 11.996, 14.842], [4.099, 7.805, 14.974], [6.079, 5.811, 15.083], [6.056, 3.568, 15.074], [6.012, 9.731, 15.065], [2.041, 9.635, 15.07], [2.034, 3.711, 15.083], [0.076, 1.819, 15.225], [3.999, 1.824, 15.223], [7.976, 7.852, 15.286], [4.026, 10.858, 16.86], [4.04, 4.866, 16.887], [0.034, 10.862, 16.873], [0.052, 4.871, 16.919], [6.035, 0.822, 17.035], [6.012, 6.852, 17.11], [2.035, 0.788, 17.04], [2.071, 6.829, 17.028], [6.046, 3.072, 17.511], [6.032, 9.102, 17.477], [2.04, 3.063, 17.441], [2.029, 9.096, 17.497], [4.011, 1.658, 18.925], [4.01, 7.667, 18.942], [0.066, 1.659, 18.926], [0.063, 7.656, 18.938], [6.034, 11.373, 18.909], [6.035, 5.359, 18.933], [2.037, 11.316, 18.924], [2.048, 5.377, 18.951], [6.039, 3.07, 20.284], [6.041, 9.068, 20.285], [2.039, 3.035, 20.526], [2.033, 9.006, 20.429], [6.039, 0.827, 20.816], [6.039, 6.82, 20.841], [2.037, 0.752, 20.897], [2.041, 6.698, 20.98], [4.097, 4.866, 20.942], [4.066, 10.881, 20.94], [-0.02, 4.863, 20.936], [0.007, 10.882, 20.936], [3.975, 1.935, 22.563], [3.972, 7.876, 22.612], [0.1, 1.936, 22.563], [0.102, 7.874, 22.604], [6.04, 3.748, 22.745], [6.039, 9.782, 22.642], [2.038, 4.153, 22.78], [2.036, 9.937, 22.648], [6.039, 6.052, 23.113], [6.039, 0.085, 23.043], [2.037, 6.443, 24.209], [2.036, 0.173, 23.392], [4.106, 4.599, 24.752], [4.115, 10.728, 24.654], [-0.032, 4.598, 24.751], [-0.042, 10.728, 24.651], [6.041, 2.19, 24.67], [6.041, 8.38, 24.529], [2.038, 2.531, 24.599], [2.037, 8.735, 24.591]]}}], "notes_on_the_results": {"notes": ["in cell 1 the two interfaces together are rich in the semiconductor's anions, as the search could choose among a face's endings and add atoms; a real contact with fewer to draw on could have another barrier", "at electron barriers under 0.15 eV the Fermi level is inside r²SCAN's own conduction band, whose electrons may hold the barrier up", "in its cell the two crystals have mixed, so the interface isn't abrupt: the barrier there is that of the mixed layer found, and not of the contact's own crystal and face, and the interface energy includes the heat of that reaction, as far as this thin cell and short search let it go", "the search could add or remove atoms at the chemical potentials given, as if from a reservoir, and the interface energy includes what that gained; had the two crystals been their only source, with pure elements left over or the alloy's proportions shifted, the same cells would give 0.71 J/m², or less if those elements reacted in turn", "along (001) this ordered alloy is a stack of pure planes, and the search tried only three of each face's four endings, so which parent compound's layer meets the contact, and a surplus of up to a plane, may come from that limit or from only a slight preference"]}, "run_times": ["structure search with the learned potential PET-MAD (194 atoms): 962 s on 16 vCPUs (AMD EPYC).", "r²SCAN relaxation in our DFT code (194 atoms): 1,767 s on 16 vCPUs (AMD EPYC).", "r²SCAN single point in our DFT code (194 atoms): 1,634 s on 16 vCPUs (AMD EPYC)."]}